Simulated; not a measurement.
{"formula": "K2AgF4", "space_group": "P2_1/c", "property": "magnetic ordering temperature, exchange couplings and magnons", "method": {"name": "r²SCAN fit to collinear orders' energies, with a classical Monte Carlo", "program": "The DFT code and UppASD 6.0.2", "known_error": "Our tests had too few crystals with such spins to give its error."}, "notes": ["These values belong to the calculated collinear order, which may well not be the real one, and another order would have others.", "The couplings are from the energies of collinear orders, with the relaxed crystal held. 13 runs were made, in cells of up to 28 atoms. The k-meshes have 20 to 40 points.", "The model leaves out anisotropy, which can hold a collinear order against a small gain.", "The Curie–Weiss temperature is much rougher than an ordering temperature, and can have the wrong sign where couplings compete.", "A coupling's neighbours are the number of such pairs that an atom of its first site has, on average.", "With the same couplings, quantum spins S would have mean-field and Curie–Weiss temperatures (S + 1)/S times as large as these classical ones.", "The remaining notes are on the crystal's structure and ground state.", "r²SCAN can choose the wrong magnetic order, or give one to a crystal that really has none."], "caution": "Some of these results are doubtful; see the notes after them.", "values": {"curie_temperature_K": null, "mean_field_temperature_K": 4.1, "curie_weiss_temperature_K": 4.1, "model_keeps_the_order": false, "magnon_bandwidth_meV": null, "mean_spins_with_what_they_induce_μB": {"Ag": 1.0}, "chief_couplings": [{"pair": "Ag–Ag", "distance_Å": 3.75, "neighbours": 2, "J_meV": 0.51}, {"pair": "Ag–Ag", "distance_Å": 5.98, "neighbours": 4, "J_meV": 0.07}, {"pair": "Ag–Ag", "distance_Å": 6.39, "neighbours": 2, "J_meV": -0.01}, {"pair": "Ag–Ag", "distance_Å": 7.02, "neighbours": 4, "J_meV": -0.06}, {"pair": "Ag–Ag", "distance_Å": 7.32, "neighbours": 2, "J_meV": 0.0}]}, "measured": ["Measured: Curie-Weiss temperature 1 K (β, Na2CuF4 type)."], "structure": {"cell": {"a": 3.75, "b": 10.12, "c": 6.388, "beta": 91.57}, "sites": [["K", "4e", 0.4829, 0.1822, 0.5827], ["Ag", "2a", 0, 0, 0], ["F", "4e", 0.0136, 0.6904, 0.6271], ["F", "4e", 0.4072, 0.0536, 0.2198]], "relaxed_in": "r²SCAN", "starting_structure": "a calculated one from the Materials Project"}, "ground_state": {"method": "r²SCAN", "program": "dft", "energy_above_hull_meV_per_atom": 0, "magnetic_order": "ferromagnetic", "kind_of_order_is_decided_in_this_method": false}, "notes_on_the_results": {"notes": ["They are fitted to E = −Σ J e·e over pairs of unit vectors, so a positive J favours parallel spins. There are 5 couplings, out to 7.3 Å, which take in those of longer bonds. The fit has no separate term for one bond within that reach, at 7.11 Å, so its coupling is either missing or taken in by others. The fit misses the energies by 0.00 meV per spin, where those energies span 1.3 meV per spin. Divalent silver is like divalent copper, for which KCuF₃ came out over four times too warm, and it has hardly been tested here.", "All of one atom's couplings add up to: Ag +1.06 meV.", "Cooled in UppASD, the model ends in a spiral with a period of about 23 Å, under 0.01 meV per spin below this order. That gain is 0.5% of the cooled state's energy. In that state the Ag–Ag pairs at 5.98 Å that are parallel in this order have a mean cosine of +0.65, and the Ag–Ag pairs at 7.02 Å that are parallel in this order have a mean cosine of +0.49.", "In a classical Monte Carlo (UppASD) the cooled state orders at 0.92 K, against 4.1 K in mean field. Since that state isn't the collinear order that was calculated, only the mean-field figure, which is nearly the same for both, is given as a value.", "The remaining notes are on the crystal's structure and ground state.", "The magnetic order is undecided, since the lowest states are too close to rank with confidence.", "The gap depends on the order: in r²SCAN and on the same k-points, another state, with opposed spins and no net moment, has a gap that is 0.06 eV wider.", "Without a U, the gap in r²SCAN of a compound with moments on an open d shell can be several times too narrow."]}, "run_times": {"this_property": ["r²SCAN single point, 2 runs (14 atoms, 40 k-points, spin-polarised): 17 to 18 s each on 4 vCPUs (AMD EPYC).", "r²SCAN single point, 11 runs (28 atoms, spin-polarised): from 9 s to 17 s (both of those: 24 k-points) on 16 vCPUs (AMD EPYC), summing to 2.3 min.", "UppASD, classical Heisenberg Monte Carlo temperature scan with the model's ground state (2 spins and 14 couplings per cell, supercells of some thousands of spins): 43 s on 16 vCPUs (AMD EPYC).", "Together these used 51 vCPU-minutes."]}}